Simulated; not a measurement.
{"formula": "Nb9Pt4Ga", "space_group": "I4/mcm", "property": "optical response and colour of a metal", "method": {"name": "r²SCAN", "program": "dft", "known_error": "In our tests on 21 metals, its reflectance near 633 nm missed the measured one by 4 percentage points in the median, but by 19 to 28 in copper, TiN and AuAl₂, and in an earlier test by 38 in VN."}, "notes": ["The spectrum is that of independent particles, without local fields or spin–orbit coupling. The free electrons' damping isn't calculated, but taken as 0.1 eV. The transitions between bands are smeared by 0.1 eV, and their lifetimes, which would smooth peaks and dips, are left out.", "A reflectance is a flat surface's at normal incidence, and the colour is that of its mirror reflection in daylight. They and ε are means over polarisations. The film is free-standing and has that mean ε, and the sunlight is AM1.5G. The sphere is far smaller than the wavelength, and a value for a range is a mean over photon energy.", "The lowest plasmon is taken as the first energy at which ε₁ rises through zero with an ε₂ under 2, or under 5 if that zero is sharp. The strongest peak of energy loss can lie far higher. Over 8 eV ε₁ often grazes zero, so the plasmon can be many eV wide, and another zero could have counted. Its energy hasn't been tested against measurement."], "structure": {"cell": {"a": 13.507, "c": 5.211}, "sites": [["Nb", "4b", 0, 0.5, 0.25], ["Nb", "16k", 0.0686, 0.2913, 0], ["Nb", "16k", 0.0807, 0.8382, 0], ["Pt", "8e", 0.25, 0.25, 0.25], ["Pt", "8h", 0.126, 0.626, 0], ["Ga", "4a", 0, 0, 0.25]], "relaxed_in": "r²SCAN", "starting_structure": "a guess, made by putting other elements into another crystal's structure, and relaxing or resizing it with learned potentials"}, "values": {"unscreened_plasma_energy_of_free_electrons_eV": 2.09, "least_unscreened_plasma_energy_over_polarisations_eV": 1.83, "polarisation_of_plasmon_and_onset": "along c", "lowest_plasmon_eV": 15.77, "interband_onset_eV": null, "reflectance_percent": {"450 nm": 58, "550 nm": 61, "633 nm": 63, "650 nm": 64}, "permittivity_at_633_nm": {"ε1": -4.1, "ε2": 32}, "interband_ε2": {"0.5 eV": 117, "0.75 eV": 87, "1 eV": 61, "1.25 eV": 44, "1.5 eV": 37, "2 eV": 31, "3 eV": 19, "5 eV": 12}, "plasmonic_quality_−ε1/ε2_at_633_nm": 0.13, "colour_CIELAB": {"L*": 82, "a*": 1, "b*": 2, "C*": 2}, "sunlight_absorbed_by_an_opaque_piece_percent": 36, "daylight_through_a_10_nm_film_percent": 15, "width_of_hyperbolic_range_eV": 0.0, "absorption_of_a_small_sphere_in_water_um2_per_um3": {"400 to 700 nm": 11, "700 to 1350 nm": 3.5}, "mean_interband_ε2_from_800_to_2500_nm": 66}, "ground_state": {"method": "r²SCAN", "program": "dft", "energy_above_hull_meV_per_atom": 14, "magnetic_order": "none"}, "notes_on_the_results": {"notes": ["The free electrons' plasma energy is 2.09 eV (1.8 across c and 2.5 along c). The plasmon is given for light polarised along c, where the crystal conducts best. That polarisation's ε₁ first rises through zero at 1.43 eV, but with an ε₂ of 26 that is too damped to count as a plasmon. The lowest zero that is sharp, or has little loss, is the plasmon at 15.77 eV.", "For light polarised along c, the ε₂ of the transitions between bands is already over 1 at 0.3 eV, the lowest energy that is looked at, so no onset is given. A clear window, in which it stays under 1 just above the plasmon, is looked for only where the plasmon lies under 5 eV.", "The absorption of a small sphere of it in water has no strong, clear peak between 0.5 and 5 eV, but rises to 45 μm² per μm³ by 5 eV. The sphere's plasmon needs ε₁ near −3.5 and a small ε₂.", "From 0.3 eV, the lowest energy that is looked at, to 1.11 eV, ε₁ is negative for one polarisation and positive for another, and that is the widest of several such stretches. But to count as hyperbolic it has to be larger in size than ε₂ in both, and no such range is 0.05 eV wide. Within that stretch it comes nearest at 0.64 eV, where ε is 18 + 98i across c and −23 + 114i along c."]}, "run_times": {"this_property": ["r²SCAN single point with independent-particle optics (28 atoms, 160 k-points, 80-point k-mesh for the optics, 473 bands, k·p interpolation between the k-points): 3.0 min on 16 vCPUs (Intel Xeon)."]}}